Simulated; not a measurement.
{"step": "RuO(OH)* → RuO* + OH*", "face": "Ru(10-15)", "about": "Part of a network of reactions for the thermal atomic layer deposition of Ru on itself. The slab was cut from the crystal at rev-vdW-DF2's lattice (a = 2.711, c = 4.276 Å), and is 7.2 Å thick, with its lowest 50% of atoms held. It has narrow (0001) terraces, between steps of both close-packed sorts. In rev-vdW-DF2's tests of this slab with Cl, CO and an adatom, a finer k-mesh than the energies' moved an energy of adsorption by up to 0.01 eV (0.6%), a wider cell (where the site was the same) by 0.01 eV (0.6%), and more held layers by 0.13 eV (7.0%), where the percentages are of those energies' mean size.", "method": "Plane-wave PAW DFT in our DFT code. rev-vdW-DF2 made the structures and vibrations, from starts that learned potentials proposed, and r²SCAN+rVV10, optB88-vdW and RPBE are single points on those structures. optB88-vdW is close kin to rev-vdW-DF2, so their agreement shows little, and RPBE has no dispersion, so it binds large fragments too weakly. A star marks what is adsorbed. Each fragment is alone in its cell on a clean face, where a film that grows is crowded and rough. Energies are electronic, with no zero-point energy unless they say so. The slab is Ru80, with its lowest 40 atoms held, in a cell of 1.35 nm² by 22.5 Å, with a dipole correction. Its k-mesh is 2×2 shifted for structures and 3×3 for energies, which are extrapolated from a Gaussian smearing of 0.2 eV. Each energy had a search for lower electronic states. rev-vdW-DF2's also tested for a magnet, and the other methods have spin only where it found one. Wavenumbers are with the slab held still, so by the reduced mass the stretch of a bond to one of its atoms is too low, by up to about half where that atom is much the lighter. Reactants and products are each at their lowest found, and apart, from runs that aren't among those timed here. Atoms count as bonded within 1.22 times the sum of their covalent radii plus 0.1 Å, and hollows of different stacking aren't told apart.", "search": "The learned potential PET-MAD began 18 scans and 40 guesses with the bonds half made, and refined the lowest, which it also tried at 24 other places. Another learned potential climbed from 32 copies of the lowest tops. DFT tried 3 of the lowest paths, and a lower one may exist. Moves between sites and conformers are taken to be faster than the step. One calculator jumped between all these structures, which is the likely cause of any warning on its trajectory's energy.", "known_errors": ["Against 15 barriers of small molecules on Ru, Rh, Ir and NiAl, derived from measurements (three are those of functionals that match molecular beams, one of them RPBE), the mean absolute error was 0.41 eV (46% of the mean size) in rev-vdW-DF2, 0.50 (55%) in r²SCAN+rVV10, 0.35 (39%) in optB88-vdW and 0.16 (18%) in RPBE. On average rev-vdW-DF2 put the 7 from the gas 0.56 eV (77%) too low, the 5 splittings on the surface 0.29 eV (31%) too low and the 3 recombinations 0.28 eV (22%) too high. In rev-vdW-DF2, 29 differences between them of over 0.2 eV (0.87 on average) were 58% off, and 86% had the right sign. So rev-vdW-DF2 missed our pass mark (0.2 eV and 25%, with differences under 50% off and 85% right in sign). RPBE met it. Trends between faces are barely tested. No measured case had a halogen, a precursor or a large ligand, or was on Mo or a silicide.", "In all 26 whole reactions that were checked against tabulated enthalpies (of metal halides, carbonyls and RuO₄), all four methods put the way from the gaseous precursor to the film too far uphill, by a mean 1.6 to 1.9 eV a molecule (47% to 57% of the mean size). Their spread doesn't show this error, and how it's shared among the steps is unknown.", "A random 162 steps were searched again on PET-MAD alone, about three times as hard and from another seed. In rev-vdW-DF2 its top was over 0.1 eV lower (about 14% of a typical barrier) in 24, and that much higher in 11. Only 10 of the lower ones were converged saddles that lead to the products, and those were at most 0.5 eV lower.", "As a test of the program alone, VASP made r²SCAN+rVV10 single points on the same structures for 1099 steps of smaller fragments without spin. Its barriers differed from our DFT code's by a mean 0.004 eV (0.6% of their mean size), and by at most 0.03."], "outcome": "The top is a saddle that was converged on DFT's forces, with a negative curvature along its mode. DFT relaxations from its two sides gave the structures before and after it. Those could stop at 0.05 eV/Å, so either may be a shelf and no true minimum.", "top_above_the_reactants_eV": {"rev-vdW-DF2": 0.29, "r²SCAN+rVV10": 0.3, "optB88-vdW": 0.28, "RPBE": 0.28, "range": "0.02 eV, 7% of their mean size (0.02 eV without RPBE)"}, "reaction_energy_eV": {"rev-vdW-DF2": -0.46, "r²SCAN+rVV10": -0.47, "optB88-vdW": -0.46, "RPBE": -0.54, "range": "0.08 eV, 17% of their mean size (0.01 eV without RPBE)", "signs": "agree"}, "rates": {"about": "By transition-state theory, at kT/h over the highest in free energy of the top and the two sides, with no tunnelling, diffusion or count of equivalent paths. Where two fragments meet, a constant is per site, and is to be multiplied by both coverages. The adsorbate's atoms vibrate harmonically on a rigid slab, with imaginary modes and those under 50 cm⁻¹ raised to that, which understates the entropy of what is loosely bound.", "°C": [200, 300, 400], "forward": {"rev-vdW-DF2_zero_point_change_to_the_top_eV": -0.02, "rev-vdW-DF2_prefactor_over_the_top_at_300_°C_per_s": "4.6e+12", "log10_rate_constant_per_s": {"rev-vdW-DF2": [9.7, 10.3, 10.6], "r²SCAN+rVV10": [9.7, 10.2, 10.6], "optB88-vdW": [9.8, 10.3, 10.7], "RPBE": [9.8, 10.3, 10.7], "range": [0.1, 0.1, 0.1], "range_without_RPBE": [0.1, 0.1, 0.1]}}, "backward": {"rev-vdW-DF2_zero_point_change_to_the_top_eV": -0.01, "rev-vdW-DF2_prefactor_over_the_top_at_300_°C_per_s": "3.6e+12", "log10_rate_constant_per_s": {"rev-vdW-DF2": [4.7, 6.1, 7.1], "r²SCAN+rVV10": [4.5, 5.9, 6.9], "optB88-vdW": [4.8, 6.1, 7.1], "RPBE": [4.0, 5.5, 6.5], "range": [0.8, 0.6, 0.6], "range_without_RPBE": [0.3, 0.2, 0.2]}}}, "in_rev-vdW-DF2": {"apart": {"RuO(OH)*": "Ru to 5 Ru; O to 1 Ru; O to 2 Ru", "RuO*": "Ru to 5 Ru; O to 2 Ru", "OH*": "O to 2 Ru"}, "along_the_path": {"before": {"eV_against_the_top_on_the_structures_mesh": -0.3, "parting_Ru1–O2_Å": 2.05, "bonded": "Ru to 5 Ru; O to 1 Ru; O to 2 Ru"}, "top": {"eV_against_the_top_on_the_structures_mesh": 0.0, "parting_Ru1–O2_Å": 2.61, "bonded": "Ru to 5 Ru; O to 1 Ru; O to 2 Ru"}, "after": {"eV_against_the_top_on_the_structures_mesh": -0.1, "parting_Ru1–O2_Å": 3.25, "bonded": "Ru to 5 Ru; O to 2 Ru (×2)"}}, "at_the_top": {"bonds_to_the_slab_Å": {"Ru1–Ru(s)": [2.5, 2.51, 2.52, 2.54, 2.66], "O2–Ru(s)": [2.07], "O4–Ru(s)": [2.06, 2.06]}, "own_bonds_Å": {"O2–H3": 0.98, "Ru1–O4": 2.01}, "bader_charge_e": -1.0, "bader_charges_e": {"Ru1": 0.36, "O2": -1.04, "H3": 0.53, "O4": -0.85}, "work_function_eV": {"clean": 4.87, "with_it": 4.93}, "d_band_centre_of_the_bonded_atoms_when_clean_eV": -1.45, "largest_move_of_a_slab_atom_Å": 0.15, "wavenumbers_cm-1": "173i 122 148 164 212 276 317 427 563 604 698 3555", "structure_Å": "Ru1 0.00 0.00 0.55; O2 -2.37 -0.78 1.32; H3 -2.72 -0.05 1.88; O4 1.77 0.19 1.50; Ru(s) -0.25 1.41 -1.50; Ru(s) 0.06 -1.42 -1.51; Ru(s) -2.34 -0.23 -0.68; Ru(s) 1.91 1.52 -0.08; Ru(s) 2.22 -1.06 -0.08"}}, "run_times": ["a search for a fragment's poses with the learned potential PET-MAD (84 atoms): 497 s on 16 vCPUs (AMD EPYC).", "a search for a step's saddles with the learned potential PET-MAD (84 atoms): 1,055 s on 16 vCPUs (AMD EPYC).", "rev-vdW-DF2 search for a saddle and its ends in our DFT code, with the learned potential PET-MAD choosing the steps, 2 runs (84 atoms): 717 to 3,348 s each on 16 vCPUs (Intel Xeon).", "rev-vdW-DF2 relaxation of a slab in our DFT code (80 atoms): 45 s on 16 vCPUs (AMD EPYC).", "rev-vdW-DF2 single point on a slab in our DFT code, with a search for lower electronic states, 3 runs (80 to 84 atoms): 29 to 1,041 s each on 16 vCPUs (AMD EPYC, Intel Xeon).", "r²SCAN+rVV10 single point on a slab in our DFT code, with a search for lower electronic states, 2 runs (80 to 84 atoms): 156 to 181 s each on 16 vCPUs (AMD EPYC).", "optB88-vdW single point on a slab in our DFT code, with a search for lower electronic states, 2 runs (80 to 84 atoms): 54 to 93 s each on 16 vCPUs (AMD EPYC, Intel Xeon).", "RPBE single point on a slab in our DFT code, with a search for lower electronic states, 2 runs (80 to 84 atoms): 37 to 67 s each on 16 vCPUs (AMD EPYC, Intel Xeon).", "searches for saddles and their ends with a learned potential, and not DFT (84 atoms): 23 s on one shared H100.", "rev-vdW-DF2 force constants of an adsorbate by finite differences in our DFT code (84 atoms): 470 s on 16 vCPUs (AMD EPYC)."]}